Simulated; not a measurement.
{"formula": "Zn2V3O8", "space_group": "P6_3mc", "property": "effective masses", "method": {"name": "r²SCAN+U without spin–orbit coupling or phonons, as the bare bands' conductivity masses, averaged over each edge's carriers at 300 K", "program": "The DFT code and BoltzTraP2 26.3.1"}, "notes": ["A carrier's mass is the harmonic mean over directions.", "The distance to the next band is the least at one k-point, among the states within 0.1 eV of the edge.", "A density-of-states mass is that of one band with both spins which would hold as many carriers.", "The moments are held in their order, which a real crystal may have lost at 300 K. Another order, even of nearly the same energy, can halve or double a heavy mass.", "Values are capped at 50 mₑ. A heavier mass is only rough, and the interpolation's noise can make it far too light.", "These masses can depend strongly on the U, and with the same U two codes differed by a quarter in one of our tests. Real carriers in such a crystal may hop as small polarons, which are left out.", "Coordinates of k are in the reciprocal axes of the conventional cell.", "The remaining notes are on the crystal's structure and ground state.", "r²SCAN+U can choose the wrong magnetic order, or give one to a crystal that really has none.", "A U can give moments to a compound with one d electron that really has none, as it does the metal SrVO₃, and VO₂, whose ions really pair."], "caution": "Some of these results are doubtful; see the notes after them.", "values": {"electron_mass_mₑ": 4.5, "electron_masses_by_direction_mₑ": {"in the ab plane": 3.0, "along c": "over 50"}, "electron_density_of_states_mass_mₑ": 7.8, "effective_density_of_conduction_states_at_300_K_per_cm3": 5.5e+20, "conduction_bottom_at": "near k = (0.35, 0.29, 0)", "distance_to_the_next_conduction_band_of_its_spin_eV": 0.0, "distance_to_the_conduction_bottom_of_the_other_spin_eV": 0.6, "hole_mass_mₑ": 6.7, "hole_masses_by_direction_mₑ": {"in the ab plane": 6.7, "along c": 6.6}, "hole_density_of_states_mass_mₑ": 7.9, "effective_density_of_valence_states_at_300_K_per_cm3": 5.6e+20, "valence_top_at": "near k = (0.35, 0.29, 0)", "distance_to_the_next_valence_band_of_its_spin_eV": 0.0, "distance_to_the_valence_top_of_the_other_spin_eV": 1.21}, "structure": {"cell": {"a": 5.806, "c": 9.385}, "sites": [["Zn", "2b", "1/3", "2/3", 0], ["Zn", "2b", "1/3", "2/3", 0.3998], ["V", "6c", 0.161, 0.839, 0.6813], ["O", "2a", 0, 0, 0.0689], ["O", "2b", "1/3", "2/3", 0.791], ["O", "6c", 0.1632, 0.8368, 0.2792], ["O", "6c", 0.4832, 0.5168, 0.5624]], "relaxed_in": "r²SCAN+U (U = 1 eV on V)", "starting_structure": "a calculated one from the Materials Project"}, "ground_state": {"method": "r²SCAN+U", "program": "dft", "energy_above_hull_meV_per_atom": 35, "magnetic_order": "ferromagnetic", "kind_of_order_is_decided_in_this_method": false}, "notes_on_the_results": {"notes": ["Electrons, whose edge lies at a point near k = (0.35, 0.29, 0): 3.00 mₑ in the ab plane and 580 along c, with a harmonic mean of 4.49. Their density-of-states mass, that of one band with both spins which would hold as many carriers as all their valleys do, is 7.84 mₑ. Two bands of one spin meet at the edge, to within 5 meV. The other spin's edge lies about 0.60 eV higher.", "The gap of these bands, 0.87 eV, is well under HSE06's, 2.40, but HSE06 can overstate the gaps of such compounds, so either may be the nearer.", "The remaining notes are on the crystal's structure and ground state.", "Another structure of this formula, one from the Materials Project in space group P31c, lies 7 meV per atom below the crystal.", "The magnetic order is undecided, since the lowest states are too close to rank with confidence."], "on_the_method": {"known_error": "We have no test on magnets or on bands as narrow as its electrons' and holes', whose masses depend strongly on the functional and the U, and whose real carriers often hop as small polarons."}}, "run_times": {"this_property": ["r²SCAN+U single point with band energies, 6 runs (26 atoms, 196 k-points, spin-polarised): from 17 s (bands at 1 k-point) to 2.8 min (bands at 320 k-points) on 16 vCPUs (AMD EPYC), summing to 7.2 min.", "BoltzTraP2, band interpolation and Boltzmann transport (26 atoms, 13 bands, 178 irreducible k-points): 6 s on 4 vCPUs (AMD EPYC).", "Together these used 1.9 vCPU-hours."]}}